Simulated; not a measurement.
{"material": "amorphous Sn₆₄In₁₇Si₁₀W₉ oxide", "nominal_atomic_percent": {"In": 5.66, "O": 66.72, "Si": 3.33, "Sn": 21.3, "W": 3.0}, "how_its_cells_were_made": "The learned potential PET-MAD-S 1.6 cooled 6 melts of about 99 atoms (starting temperature 3100 to 3500 K) at 69 to 77 K/ps, with its pressure corrected to DFT's, to 45% of their starting temperature, and then to 300 K in a few ps. VASP, in r²SCAN+rVV10 without spin, then relaxed each glass's atoms and volume at 0 K. Springs kept the hot anions from pairing. So fast a quench leaves more disorder than a real glass has, and the composition may really crystallise or unmix.", "cell": "Number 6 of 6. One cell's values scatter about the glass's.", "atoms_in_the_cell": {"In": 6, "O": 66, "Si": 3, "Sn": 21, "W": 3}, "structure": {"method": "A learned potential's quench, last relaxed in r²SCAN+rVV10 by our DFT code.", "cubic_cell_side_angstrom": 10.836, "positions_angstrom": {"In": [[9.46, 9.05, 2.65], [6.18, 0.87, 6.69], [7.73, 6.79, 8.34], [1.58, 9.34, 9.4], [2.81, 0.9, 7.07], [3.98, 6.75, 10.3]], "O": [[10.35, 2.24, 6.55], [10.41, 7.62, 5.67], [2.28, 1.22, 0.85], [9.8, 4.77, 0.96], [7.04, 10.0, 7.73], [8.22, 7.82, 3.74], [9.58, 5.7, 8.03], [8.9, 10.6, 4.12], [5.37, 2.19, 0.03], [0.48, 7.48, 9.57], [4.6, 0.23, 7.97], [3.9, 3.79, 1.59], [0.08, 5.23, 4.29], [0.73, 9.06, 3.24], [1.16, 8.81, 7.34], [5.6, 2.85, 7.42], [7.39, 2.42, 2.73], [5.67, 3.99, 4.42], [1.18, 6.64, 2.06], [1.64, 0.56, 8.73], [9.11, 8.38, 8.27], [0.36, 10.21, 10.81], [3.47, 6.07, 8.39], [5.1, 8.39, 6.56], [0.44, 0.19, 5.25], [3.82, 5.35, 5.91], [1.07, 3.31, 2.01], [9.54, 7.3, 1.16], [6.71, 7.67, 1.05], [6.42, 4.94, 1.66], [8.42, 9.63, 0.87], [4.36, 1.43, 5.55], [5.96, 10.27, 4.86], [10.32, 1.99, 10.79], [5.6, 6.82, 4.27], [8.61, 4.49, 5.86], [7.85, 1.29, 0.46], [6.17, 9.83, 10.31], [6.18, 10.2, 2.02], [2.11, 7.42, 4.61], [2.31, 8.79, 1.16], [7.75, 1.76, 5.67], [3.0, 3.09, 9.91], [2.87, 10.12, 5.7], [8.18, 2.94, 8.63], [9.12, 10.77, 9.3], [3.7, 8.97, 3.31], [6.4, 5.32, 7.45], [10.2, 0.25, 1.96], [9.26, 10.61, 6.73], [8.51, 5.03, 3.32], [7.65, 5.46, 9.98], [2.22, 0.61, 3.37], [4.55, 1.42, 2.84], [1.19, 5.56, 6.93], [0.5, 3.5, 8.89], [1.98, 5.48, 10.39], [9.67, 2.47, 4.01], [7.69, 7.26, 6.19], [3.51, 8.68, 9.49], [3.16, 5.76, 3.34], [4.07, 6.9, 1.53], [2.7, 3.44, 4.48], [2.79, 3.08, 7.19], [4.99, 4.63, 10.08], [5.75, 7.4, 8.93]], "Si": [[4.29, 3.39, 0.06], [6.79, 9.26, 0.83], [8.64, 9.92, 8.01]], "Sn": [[1.97, 5.38, 4.98], [0.01, 7.2, 7.63], [10.29, 4.0, 2.8], [9.04, 6.3, 4.92], [4.08, 10.74, 4.16], [1.32, 1.97, 10.08], [9.65, 3.72, 7.58], [1.34, 10.49, 1.79], [6.53, 3.95, 8.92], [7.95, 6.03, 1.08], [2.18, 4.55, 8.5], [6.56, 8.37, 4.95], [0.28, 6.25, 0.34], [5.08, 5.45, 2.94], [2.73, 2.47, 2.66], [1.16, 9.1, 5.3], [4.89, 6.54, 7.09], [5.23, 9.34, 8.64], [7.63, 3.36, 4.41], [6.19, 1.35, 1.67], [4.33, 3.4, 5.87]], "W": [[2.65, 7.61, 2.63], [9.39, 0.45, 0.22], [9.64, 0.95, 5.26]]}}, "density": {"method": "The volume that VASP's r²SCAN+rVV10 gave after the learned potential's quench.", "known_error": "It was 4% from the measured density (root mean square) in 45 oxide glasses and dense films.", "g_per_cm3": 6.36}, "thermal_conductivity": {"method": "Calculated by the harmonic theory of Allen and Feldman, in r²SCAN+rVV10 without spin, by our plane-wave PAW DFT code. That relaxed the cell's atoms again at its volume, to 0.003 eV/Å, and found its force constants by perturbation theory, at 500 eV and Γ. They were interpolated to 4×4×4 wavevectors, with the long-ranged forces of the Born charges. A mode's diffusivity sums its couplings to the others by the heat flux, and we gave that sum's delta function a Gaussian's standard deviation of 1.1 meV, which is four spacings of the lower half of the modes. The modes have Bose–Einstein statistics, and the structure is frozen at every temperature. Anharmonicity, the long free paths of sound waves, any electrons' heat and a film's interfaces are left out.", "known_error": "It usually reads low, and it failed its check on films. For about 55 bulk oxide glasses at room temperature, it gave a median 0.8 of the measured value, and 0.65 to 1.1 for eight in ten. About a quarter of those were measured as diffusivities, which we multiplied by our own heat capacities. For 19 oxide and nitride films the median was 0.8 too, but that range was 0.5 to 1.6, and it predicted the changes between one laboratory's films no better than assuming none. In–Zn and In–Ga–Zn oxides read 0.45 to 0.75, and no oxide of Hf or Zr could be checked. Other temperatures are nearly unchecked, and the cold values can be much lower still, as Si₃N₄'s was at 100 K.", "at_300_k_w_per_m_k": 0.733, "along_x_y_and_z_at_300_k_w_per_m_k": [0.725, 0.759, 0.715], "by_temperature_w_per_m_k": {"100 K": 0.404, "150 K": 0.537, "200 K": 0.627, "250 K": 0.689, "300 K": 0.733, "400 K": 0.787, "500 K": 0.818, "600 K": 0.836}}, "dielectric_response": {"method": "Perturbation theory in r²SCAN+rVV10 by our DFT code, on a shifted 2×2×2 mesh, with the ions' part from the harmonic modes at Γ. One soft mode can dominate that part in a cell.", "known_error": "These weren't themselves checked against measurements. In 356 oxide cells both constants were a median 2% above those of a method in VASP, whose static constant erred by about 25% against measured oxides. That one was 1.6 to 1.8 times too high for five of nine films with much La or Zr, and only 0.4 to 0.6 of the four highest measured constants, those of Nb₂O₅, SrTa₂O₆, LaLuO₃ and a bismuth borate.", "electronic_dielectric_constant": 4.2, "static_dielectric_constant": 14.5, "mean_born_charges_e": {"In": 3.45, "O": -2.1, "Si": 3.67, "Sn": 4.15, "W": 6.63}}, "run_times": ["r²SCAN+rVV10 relaxation, perturbation theory with a field and Allen–Feldman sums in our DFT code (99 atoms): 638 s on 16 vCPUs (AMD EPYC)."]}